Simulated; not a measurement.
{"formula": "Rb2AlPu3O12", "space_group": "C2/m", "property": "relaxed structure and formation energy", "method": {"name": "r²SCAN+U (U = 1 eV on Pu)", "program": "dft", "known_error": "On 18 oxides and halides of Np and Pu in our tests, each left out of the fit of its elements' energies, it missed measured formation enthalpies by 0.04 eV per atom on average, but, partly against estimated enthalpies, it put some halides 0.05 to 0.27 too low."}, "notes": ["A learned potential took the relaxation's first steps, and DFT finished it. No distortion of lower symmetry was looked for, except any that an order of spins or orbitals brings, so the crystal may be unstable against one.", "The values with spin–orbit coupling rest on a further run, with no atom moved and the spins started along c. All the others leave it out.", "The hull is built from a list of measured and predicted phases of these elements, in the same method. Most of those were relaxed by a learned potential and then loosely by DFT, which in a few left the potential's cell as it was.", "The energies of the metals with a U, and of O₂, F₂ and Cl₂, each have a shift that is fitted to measured formation enthalpies.", "The density takes Pu's mass number as 244.", "A label such as Pu1 counts that element's sites, in the structure's order.", "The formation energy is relative to bcc Rb, fcc Al, Pu's fitted energy and O₂'s fitted energy.", "Our list of phases has no other structure of this formula, so none was compared.", "The moments on plutonium are the spins alone, without the orbital moment, which opposes the spin and is usually as large or larger. The real moments on plutonium, and their order, may be quite different, or they may vanish.", "Plutonium has no stable isotope, so this crystal is radioactive.", "Its gap is called direct or indirect in the zone of the magnetic cell, which is twice as large as the crystal's primitive cell and folds its bands.", "The formation energy isn't corrected for spin–orbit coupling.", "In our tests on NpO₂ and PuO₂, the gap in r²SCAN+U was 0.9 to 1.4 eV too narrow (against the measured gaps in McCleskey et al., J. Appl. Phys. 113, 013515, 2013).", "With spin–orbit coupling a gap in r²SCAN+U is usually too narrow, so it needn't be nearer the real one than the gap without.", "r²SCAN+U can choose the wrong magnetic order, or give one to a crystal that really has none.", "With a U, an order of the f orbitals can distort a crystal far more than it really does."], "caution": "Some of these results are doubtful; see the notes after them.", "structure": {"cell": {"a": 12.086, "b": 7.772, "c": 7.271, "beta": 119.87}, "sites": [["Rb", "4i", 0.3609, 0, 0.6125], ["Al", "2a", 0, 0, 0], ["Pu", "2c", 0, 0, 0.5], ["Pu", "4e", 0.25, 0.25, 0], ["O", "4i", 0.053, 0, 0.2882], ["O", "4i", 0.3278, 0, 0.0664], ["O", "8j", 0.1225, 0.1765, 0.0588], ["O", "8j", 0.1315, 0.1841, 0.6616]], "relaxed_in": "r²SCAN+U (U = 1 eV on Pu)", "before_relaxation": {"source": "a calculated one from the Alexandria database", "space_group": "R-3m", "cell": {"a": 7.81, "c": 17.253}, "sites": [["Rb", "6c", 0, 0, 0.3695], ["Al", "3a", 0, 0, 0], ["Pu", "9d", 0.5, 0, 0.5], ["O", "18h", 0.1173, 0.8827, 0.9383], ["O", "18h", 0.1277, 0.8723, 0.1979]]}}, "values": {"formation_energy_eV_per_atom": -2.531, "energy_above_hull_meV_per_atom": 115, "band_gap_eV": 1.34, "gap_is_direct": false, "least_direct_gap_eV": 1.35, "density_g_per_cm3": 6.29, "volume_Å3_per_atom": 16.45, "magnetic_order": "antiferromagnetic", "kind_of_order_is_decided_in_this_method": true, "net_moment_μB_per_formula_unit": 0.0, "band_gap_with_spin_orbit_eV": 1.05, "dimensions_of_bonding": 3, "is_polar": false, "nearest_neighbours_Å": {"Al–O": 1.86, "Pu–O": 1.88, "Rb–O": 3.19}, "neighbours": {"Rb": "16 O at 3.19 to 3.99 Å [2 more O at 4.08 Å]", "Al": "6 O (2 at 1.86 and 4 at 1.90 Å) [AlO₆ octahedron]", "Pu1": "6 O (2 at 1.94 and 4 at 2.02 Å) [PuO₆ octahedron]", "Pu2": "6 O (2 at 1.88, 2 at 2.11 and 2 at 2.20 Å, the nearest two 180° apart) [PuO₆ octahedron, uneven bonds]", "O1 and O3": "1 Al at 1.86 to 1.90 Å, 1 Pu at 1.88 to 1.94 Å and 1 Rb at 3.27 to 3.41 Å", "O2": "2 Pu at 2.11 Å (134° apart) and 3 Rb (1 at 3.29, 1 at 3.52 and 1 at 3.79 Å)", "O4": "2 Pu at 2.02 and 2.20 Å (134° apart) and 2 Rb at 3.19 and 3.29 Å"}, "shortest_distances_of_other_pairs_Å": {"Al–Pu": 3.59, "Pu–Pu": 3.89}, "lowest_mixture_of_other_formulas": [{"formula": "Rb2Pu2O7", "space_group": "P-1", "share_of_atoms": 0.583, "formation_energy_eV_per_atom": -2.572, "structure_is_by_analogy": true}, {"formula": "PuO2", "space_group": "Fm-3m", "share_of_atoms": 0.182, "formation_energy_eV_per_atom": -3.613, "structure_is_from": "the Materials Project"}, {"formula": "RbAl11O17", "space_group": "P6_3/mmc", "share_of_atoms": 0.146, "formation_energy_eV_per_atom": -3.336, "structure_is_from": "the Materials Project"}, {"formula": "O2", "share_of_atoms": 0.088}], "energy_above_that_mixture_meV_per_atom": 115}, "notes_on_the_results": {"notes": ["The crystal's relaxation began in space group R-3m with 18 atoms in the primitive cell, and didn't keep that symmetry.", "Through its 6 O, Al shares corners with 6 Pu. Through its 6 O, each Pu shares corners with 2 Al and 4 Pu (Pu–O–Pu 134°). That count leaves out Rb.", "Occupations of the f shells' natural orbitals, out of 1 for each spin, with U = 1 eV on Pu: Pu2, majority 0.99, 0.97, 0.59, 0.41, 0.27, 0.24, 0.20 and minority 0.40, 0.24, 0.20, 0.14 × 2, 0.07, 0.00; Pu1, majority 0.99, 0.54, 0.49, 0.47, 0.25, 0.24, 0.23 and minority 0.39, 0.33, 0.32, 0.21, 0.20, 0.18, 0.00. These 5f orbitals are found without spin–orbit coupling, which would mix them, so the real states are combinations of them.", "The electrons with a U may settle in several states, and this is the lowest that a search found in this cell. The orbitals with a U have less symmetry than the starting structure, and the atoms were free to follow.", "Its band edges weren't searched for again with spin–orbit coupling, so its gap with that may be too wide."]}, "run_times": {"relaxation_and_ground_state": ["The learned potential PET-OMat, first guess at the structure, which DFT may not use (18 atoms): 9 s on 4 vCPUs (Intel Xeon).", "r²SCAN+U single point, 14 runs (18 atoms): from 47 s (50 k-points, spin-polarised) to 10 min (36 k-points, spin-polarised) on 4 vCPUs (Intel Xeon), summing to 30 min.", "r²SCAN+U single point, 12 runs (spin-polarised): from 28 s (36 atoms, 15 k-points, light settings) to 3.0 min (18 atoms, 36 k-points) on 16 vCPUs (Intel Xeon), summing to 12 min.", "r²SCAN+U search for the lowest filling of the orbitals, 3 runs (spin-polarised, light settings): from 75 s (36 atoms, 4 k-points) to 10 min (18 atoms, 2×2×2 k-mesh) on 4 vCPUs (Intel Xeon), summing to 17 min.", "r²SCAN+U relaxation, 7 runs (spin-polarised): from 73 s (18 atoms, 135 k-points, 2 steps) to 6.4 min (18 atoms, 60 k-points, 13 steps) on 16 vCPUs, summing to 21 min.", "r²SCAN+U single point with band energies, 3 runs (36 atoms, spin-polarised): from 29 s (15 k-points, bands at 9 k-points) to 3.1 min (72 k-points, bands at 60 k-points) on 16 vCPUs, summing to 5.7 min.", "r²SCAN+U+SOC single point with band energies (36 atoms, 15 k-points, bands at 9 k-points): 15 min on 16 vCPUs (Intel Xeon).", "Together these used 17 vCPU-hours."]}}